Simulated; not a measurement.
{"property": "XPS core-level shifts at a defect", "host": "wurtzite GaN", "formula": "GaN", "space_group": "P6_3mc", "defect": "P on a site of N next to an interstitial H", "symbol": "P_N–H_i(-1)", "charge": -1, "series": ["Core-level shifts of P in wurtzite GaN", "Core-level shifts of the host's atoms around a guest on a site of N next to an interstitial H in wurtzite GaN"], "method": "Every value is calculated by DFT, and not measured, in the plane-wave PAW program VASP 6.6.1. The cell has 156 sites, on a lattice from r²SCAN in our DFT code, with one mean-value k-point, a cutoff of 410 eV, a finer grid for the density than usual and the PAW files Ga_d_GW, H, N and P_GW. The start is the lowest state of this charge in an earlier search of many sites, shapes and spins, in r²SCAN and HSE06. Its relaxation is in the meta-GGA r²SCAN, as a closed shell. That state's bonds, charges and core levels are used to choose at most three atoms, within 5.5 Å of the defect. On that structure, r²SCAN, the screened hybrid HSE06 and the GGA PBEsol give each one's binding energy as the difference of two total energies (ΔSCF), without and with a whole core hole. Its electron leaves the cell, the valence electrons relax, and the atoms and the other core electrons are held. The hole has no spin, and there is no spin–orbit coupling. Such an energy holds a constant of the PAW file, so only its shift is given, from a reference in the same supercell. Our own code aligns each cell with the perfect one by its far atoms' core levels, and takes out the potential of a charged defect's images, as Kumagai and Oba's point charges (Phys. Rev. B 89, 195205) in the crystal's calculated static permittivity. Bader charges are from critic2, with the smooth valence density summed in the whole density's basins, so they can differ from all-electron ones. The warm-ups start from neutral atoms' density, which in a charged cell draws a harmless warning from VASP's mixer (BRMIX).", "definitions": "A positive shift is to a higher binding energy. It's that between two peaks of one sample, with one Fermi level, in the limit of few defects. A defect that moves the Fermi level also moves all the peaks together, which isn't counted. A charged defect's own potential is counted, with no screening by free carriers or by a nearby defect of the other sign. The initial-state part is from the Kohn–Sham core level in the ground state, and the screening part is the rest, which is negative where the electrons screen the hole better than at the reference. The final state is the one that an SCF with a closed shell reached, and there are no satellites, widths or intensities. Few atoms lie beside a dilute defect, so a shift doesn't show that its peak could be seen. A small v is a vacancy.", "lab_check": "This method missed its lab check, whose mark was a mean miss of 25%. On 36 shifts of a host's atom with one or two known bonds changed, r²SCAN's mean miss was 0.63 eV, or 56% of the measured shifts' mean size (59% in HSE06 and 52% in PBEsol). Of the 34 that were measured at 0.3 eV or more, it gave 33 the right sign and 1 almost no shift, but it gave the smaller shift of Si–H in silicon the wrong sign. All are lines of O, C, Si, Ge or As, so no metal's line was checked, and none was measured at a lone defect in a bulk crystal. They are of the same bond at a surface, at an interface or in a film, where its strain, screening and charge differ. Our shift was too large in 13 of the 14 where our defect was charged (mostly O–H), and too small in 15 of the 22 where it was neutral. On 6 shifts between two forms of a guest, mostly in heavily doped or implanted samples, r²SCAN's mean miss was 2.55 eV (89%), with every sign right. Most of that miss is from two shifts in SiO₂ between forms of opposite charge, which it made about 2.5 times too large.", "known_error": "In our tests in r²SCAN, a cell about twice as large moved 35 shifts at 16 charged defects by a mean 0.02 eV (1.5% of their mean size) and at most 0.08, and 12 shifts at 6 neutral ones by a mean 0.04 eV (6%) and at most 0.15, at a deep defect in silicon. A cutoff of 600 eV with harder PAW files for the light elements moved 20 shifts by a mean 0.01 eV (0.7%). Like atoms' core levels in the perfect cells differ by up to 0.04 eV, and mostly by under 0.01, so a shift of under 0.1 eV means little. Searching 61 defects again, with three times the random moves, found a lower state at 7 of their 183 stable charges (4%).", "notes": ["H has no core level.", "In our tests on a few gas molecules, the frozen core of this PAW file for P made P 2p shifts about 8% larger than all-electron ΔSCF's in PySCF."], "lines": [{"line": "P 2p", "atom": "P1", "which": "the defect's own P", "neighbours_in_r²SCAN": "4 Ga at 2.20 to 2.25 Å", "Bader_charge_in_r²SCAN_e": -1.04, "against": "the line of P_Ga(+2) in the same crystal", "shift_eV": {"r²SCAN": -6.58, "HSE06": -6.74, "PBEsol": -6.15}, "agreement_between_methods": "The three methods agree on the sign. They span 0.59 eV, or 9% of their mean size.", "parts_in_r²SCAN_eV": {"initial_state": -6.09, "screening": -0.49}, "alignment_and_images_included_in_r²SCAN_eV": -0.9, "reference_sites_in_r²SCAN": [{"neighbours": "4 N at 1.69 to 1.70 Å", "Bader_charge_e": 3.33}]}, {"line": "Ga 2p", "atom": "Ga3", "which": "the Ga whose bonds the defect changes most, or one of several such, which is on or near a site of its own, 1.6 Å from the nearest part of the defect", "neighbours_in_r²SCAN": "1 H at 1.63 Å, 3 N at 1.99 to 2.00 Å and 1 P at 2.25 Å", "Bader_charge_in_r²SCAN_e": 1.46, "against": "the line of Ga in the perfect crystal", "shift_eV": {"r²SCAN": -1.07, "HSE06": -1.09, "PBEsol": -1.04}, "agreement_between_methods": "The three methods agree on the sign. They span 0.05 eV, or 5% of their mean size.", "parts_in_r²SCAN_eV": {"initial_state": -0.8, "screening": -0.27}, "alignment_and_images_included_in_r²SCAN_eV": -0.25, "reference_sites_in_r²SCAN": [{"neighbours": "4 N at 1.95 Å", "Bader_charge_e": 1.61}]}, {"line": "N 1s", "atom": "N13", "which": "of the N at and around the defect, the one with the largest initial-state shift, which is on or near a site of its own, 2.4 Å from the nearest part of the defect", "neighbours_in_r²SCAN": "4 Ga at 1.91 to 1.99 Å", "Bader_charge_in_r²SCAN_e": -1.61, "against": "the line of N in the perfect crystal", "shift_eV": {"r²SCAN": -0.93, "HSE06": -0.95, "PBEsol": -0.9}, "agreement_between_methods": "The three methods agree on the sign. They span 0.05 eV, or 5% of their mean size.", "parts_in_r²SCAN_eV": {"initial_state": -0.88, "screening": -0.05}, "alignment_and_images_included_in_r²SCAN_eV": -0.24, "reference_sites_in_r²SCAN": [{"neighbours": "4 Ga at 1.95 Å", "Bader_charge_e": -1.61}]}], "structure_in_r²SCAN": {"shape": "One P lies on a 4-fold site of N, with 4 Ga at 2.20 to 2.25 Å. One H lies between the sites, with 3 Ga at 1.63 to 1.90 Å. Those two atoms are 3.89 Å apart.", "largest_force_eV_per_Å": 0.02, "triplet_above_the_closed_shell_at_this_structure_and_k_point_eV": 2.42, "nearest_and_most_shifted_atoms": {"columns": "atom, x, y and z (Å from the defect's middle), Bader charge (e), and initial-state shift (eV; Ga 2p, N 1s and P 2p) from its own site in the perfect crystal, or for one of the defect's own atoms from its reference", "rows": ["P1 -1.580 -0.910 -0.673 -1.04 -6.09", "H2 1.580 0.910 0.673 -0.55 –", "Ga3 0.262 0.148 0.081 +1.46 -0.80", "Ga4 1.546 2.678 -0.029 +1.63 -0.60", "Ga5 3.093 -0.003 -0.032 +1.63 -0.59", "Ga6 -1.666 -2.998 0.022 +1.42 -0.23", "Ga7 -3.434 0.056 0.023 +1.42 -0.22", "Ga8 -1.660 -0.955 -2.884 +1.44 -0.24", "N9 3.156 -0.073 1.950 -1.60 -0.47", "N10 1.514 2.772 1.951 -1.60 -0.47", "N11 3.179 1.834 -0.751 -1.61 -0.64", "N12 -0.095 -0.054 2.036 -1.60 -0.69", "N13 -0.090 1.916 -0.762 -1.61 -0.88", "N14 1.617 -1.043 -0.764 -1.61 -0.87", "Ga15 3.092 1.787 2.533 +1.61 -0.27", "Ga16 1.528 -0.963 2.565 +1.61 -0.34"]}, "references": {"P_Ga(+2)": "One P lies on a 4-fold site of Ga, with 4 N at 1.69 to 1.70 Å."}, "primitive_cell_Å": ["3.1839 0.0000 0.0000", "-1.5920 2.7574 0.0000", "0.0000 0.0000 5.1846"], "supercell_matrix": [[3, -1, 1], [-2, -3, 2], [1, -2, -2]], "nearest_image_Å": 12.6}, "run_times": ["r²SCAN relaxation in VASP, with core levels and a triplet's single point, 2 runs (156 to 157 atoms): 953 to 1,796 s each on 16 vCPUs (AMD EPYC).", "r²SCAN relaxation of the perfect cell in VASP, with core levels (156 atoms): 701 s on 16 vCPUs (AMD EPYC).", "r²SCAN single point in VASP, and its Bader charges in critic2, 3 runs (156 to 157 atoms): 579 to 612 s each on 16 vCPUs (AMD EPYC).", "r²SCAN single points without a core hole and with each, in VASP, from a semilocal warm-up, 4 runs (156 to 157 atoms): 570 to 2,343 s each on 16 vCPUs (AMD EPYC).", "HSE06 single point without a core hole, in VASP, from a semilocal warm-up, 3 runs (156 to 157 atoms): 2,186 to 3,015 s each on 16 vCPUs (AMD EPYC, Intel Xeon).", "HSE06 single point with a core hole, in VASP, from a semilocal warm-up, 6 runs (156 to 157 atoms): 1,786 to 3,425 s each on 16 vCPUs (AMD EPYC, Intel Xeon).", "PBEsol single points without a core hole and with each, in VASP, from a semilocal warm-up, 4 runs (156 to 157 atoms): 486 to 1,050 s each on 16 vCPUs (AMD EPYC).", "PBEsol single point without a core hole, in VASP, from a semilocal warm-up (156 atoms): 181 s on 16 vCPUs (Intel Xeon)."]}